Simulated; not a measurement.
{"formula": "Rb3CaAs2O6", "space_group": "P-3m1", "property": "relaxed structure and formation energy", "method": {"name": "r²SCAN", "program": "dft", "known_error": "On oxides and halides in our tests, it missed measured formation enthalpies by 0.07 eV per atom and volumes by 1% on average. Its competing phases and elements may have used any of our builds. Put on one zero, their energies agreed within 0.13 meV per atom in nine of ten, but about one magnetic run in fifty ended in another state."}, "notes": ["A learned potential took the relaxation's first steps, and DFT finished it. No distortion of lower symmetry was looked for, except any that an order of spins or orbitals brings, so the crystal may be unstable against one.", "The hull is built from a list of measured and predicted phases of these elements, in the same method. Most of those were relaxed by a learned potential and then loosely by DFT, which in a few left the potential's cell as it was.", "The states at the Fermi level are averaged over about 0.1 eV.", "A label such as Rb1 counts that element's sites, in the structure's order.", "The formation energy is relative to bcc Rb, fcc Ca, black As (not its usual form) and O₂ molecules.", "Our list of phases has no other structure of this formula, so none was compared.", "Without a U, r²SCAN can turn an insulating oxide or halide with moments into a metal.", "r²SCAN can give a metal moments that are too large, or that the real one lacks, and can choose the wrong order."], "caution": "Some of these results are doubtful; see the notes after them.", "values": {"formation_energy_eV_per_atom": -1.932, "energy_above_hull_meV_per_atom": 64, "cohesive_energy_eV_per_atom": 4.19, "band_gap_eV": 0.0, "states_at_fermi_level_per_eV_per_atom": 0.38, "unenhanced_sommerfeld_coefficient_mJ_per_K2_per_mol_of_atoms": 0.9, "density_g_per_cm3": 3.9, "volume_Å3_per_atom": 19.25, "magnetic_order": "ferromagnetic", "kind_of_order_is_decided_in_this_method": false, "net_moment_μB_per_formula_unit": 1.0, "dimensions_of_bonding": 3, "is_polar": false, "nearest_neighbours_Å": {"As–O": 1.73, "Ca–O": 2.35, "Rb–O": 2.96}, "neighbours": {"Rb1": "6 O at 2.96 Å", "Rb2": "9 O (6 at 3.03 and 3 at 3.08 Å), 5 As (1 at 3.33, 3 at 3.58 and 1 at 3.98 Å) and 3 Ca at 3.71 Å", "Ca": "6 O at 2.35 Å [CaO₆ octahedron]", "As": "3 O at 1.73 Å and 8 Rb at 3.33 to 3.98 Å", "O": "1 As at 1.73 Å, 1 Ca at 2.35 Å and 4 Rb (1 at 2.96, 2 at 3.03 and 1 at 3.08 Å)"}, "shortest_distances_of_other_pairs_Å": {"Rb–Ca": 3.66}, "lowest_mixture_of_other_formulas": [{"formula": "Rb3AsO4", "space_group": "Pnma", "share_of_atoms": 0.632, "formation_energy_eV_per_atom": -1.857, "structure_is_by_analogy": true}, {"formula": "Ca3(AsO4)2", "space_group": "R3", "share_of_atoms": 0.262, "formation_energy_eV_per_atom": -2.496, "structure_is_from": "the Materials Project"}, {"formula": "Rb3As11", "space_group": "Pbcn", "share_of_atoms": 0.06, "formation_energy_eV_per_atom": -0.356, "structure_is_from": "the Materials Project"}, {"formula": "CaO", "space_group": "Fm-3m", "share_of_atoms": 0.046, "formation_energy_eV_per_atom": -3.219, "structure_is_from": "the Materials Project"}], "energy_above_that_mixture_meV_per_atom": 64}, "structure": {"cell": {"a": 6.04, "c": 7.312}, "sites": [["Rb", "1a", 0, 0, 0], ["Rb", "2d", "1/3", "2/3", 0.3282], ["Ca", "1b", 0, 0, 0.5], ["As", "2d", "1/3", "2/3", 0.7835], ["O", "6i", 0.1814, 0.8186, 0.6898]], "relaxed_in": "r²SCAN", "before_relaxation": {"source": "a calculated one from the Alexandria database", "space_group": "P-3m1", "cell": {"a": 6.141, "c": 7.437}, "sites": [["Rb", "1a", 0, 0, 0], ["Rb", "2d", "1/3", "2/3", 0.3284], ["Ca", "1b", 0, 0, 0.5], ["As", "2d", "1/3", "2/3", 0.7826], ["O", "6i", 0.1805, 0.8195, 0.6898]]}}, "notes_on_the_results": {"notes": ["Through its 6 O, Ca shares corners with 6 As. Through its 3 O, As shares corners with 3 Ca. That count leaves out Rb.", "The magnetic order is undecided, since a rougher run with opposed spins, which are slight within the atomic spheres, ended near or below parallel spins and wasn't followed up.", "Its Fermi level lies about 0.4 eV below a gap of about 3.6 eV, with 1 hole between them for every 12 atoms."]}, "run_times": {"relaxation_and_ground_state": ["The learned potential PET-MAD, first guess at the structure, which DFT may not use (12 atoms): 8 s on 4 vCPUs (AMD EPYC).", "r²SCAN single point, 9 runs (12 atoms): from 8 s (100 k-points, light settings) to 35 s (448 k-points) on 4 vCPUs (Intel Xeon), summing to 3.1 min.", "r²SCAN single point, 4 runs (spin-polarised): from 6 s (24 atoms, 50 k-points, light settings) to 16 s (12 atoms, 100 k-points, light settings) on 16 vCPUs, summing to 44 s.", "r²SCAN relaxation (12 atoms, 180 k-points, spin-polarised, 5 steps): 15 s on 16 vCPUs (Intel Xeon).", "r²SCAN single point with band energies, 2 runs (12 atoms, 448 k-points, spin-polarised): 7 s (bands at 8 k-points) and 17 s (bands at 117 k-points) on 16 vCPUs (AMD EPYC).", "Together these used 35 vCPU-minutes."]}}